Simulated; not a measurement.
{"formula": "Ba3Sr2Ir", "space_group": "C2/c", "property": "Mössbauer parameters", "of": {"nucleus": "193Ir"}, "method": {"name": "r²SCAN+rVV10", "program": "dft", "known_error": "These runs use the DFT code's usual PAW data, as the ground state did."}, "notes": ["The hyperfine field rests on the calculated magnetic order, leaves out its orbital and dipolar parts, which can be as large, and isn't given as a value. It has hardly been tested at this nucleus, and may be several times off.", "Spin–orbit coupling is left out, which can move the gradients at and beside Ir. In our tests it moved some heavy elements' by next to nothing, and Bi's in Bi₂Se₃ by over half.", "The gradients are those of the magnetic state, whose order, uneven filling of the orbitals or slight distortion can give a site a gradient or an asymmetry that the structure's symmetry forbids.", "The remaining notes are on the crystal's structure and ground state.", "r²SCAN+rVV10 can give a metal moments that are too large, or that the real one lacks, and can choose the wrong order."], "caution": "The crystal's structure or ground state is in some doubt; see the notes after the results.", "structure": {"cell": {"a": 13.427, "b": 9.387, "c": 9.961, "beta": 107.95}, "sites": [["Ba", "4e", 0, 0.0974, 0.25], ["Ba", "8f", 0.0246, 0.3212, 0.95], ["Sr", "8f", 0.2323, 0.4269, 0.3443], ["Ir", "4e", 0, 0.4165, 0.25]], "relaxed_in": "r²SCAN+rVV10", "starting_structure": "a calculated one from the Alexandria database"}, "values": {"sites": {"Ir": {"isomer_shift_mm_per_s": 2.83, "quadrupole_splitting_mm_per_s": 1.76, "Vzz_1e21_V_per_m2": 10.5, "asymmetry": 0.74, "Vzz_axis": "along b (towards a neighbouring Ba)", "contact_hyperfine_field_T": null}}}, "ground_state": {"method": "r²SCAN+rVV10", "program": "dft", "energy_above_hull_meV_per_atom": 60, "magnetic_order": "ferromagnetic", "kind_of_order_is_decided_in_this_method": false}, "notes_on_the_results": {"notes": ["The parameters are for atoms at rest. Velocities are for the γ ray of 73 keV. The splitting has the sign of eQVzz, for the ground level's tabulated quadrupole moment Q of +751 mb (Stone, IAEA, INDC(NDS)-0833, 2021).", "At Ir the calculation gives a contact hyperfine field of +13.3 T, counted as positive along the crystal's net spin moment.", "The isomer shift is against Ir metal, from the density at the nucleus by a straight line that is fitted to the measured shifts of 7 sites. So few sites make the known error itself unsure, and five of them are complex ions, which we calculated in salts of our own choice.", "The remaining notes are on the crystal's structure and ground state.", "The magnetic order is undecided, since no order with opposed spins was tried."]}, "run_times": {"this_property": ["r²SCAN+rVV10 single point with electric field gradients (12 atoms, 384 k-points, spin-polarised): 11 min on 16 vCPUs (Intel Xeon).", "r²SCAN+rVV10 single point with electric field gradients on a coarser k-mesh as a check (12 atoms, 180 k-points, spin-polarised): 2.7 min on 16 vCPUs (Intel Xeon).", "Together these used 3.7 vCPU-hours."]}}